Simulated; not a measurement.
{"formula": "K3SnF7", "space_group": "Cm", "property": "Mössbauer parameters", "of": {"nucleus": "119Sn"}, "method": {"name": "r²SCAN", "program": "dft", "known_error": "In our tests its isomer shifts missed 27 measured ones by 0.12 mm/s on average, and its splittings were typically a quarter off, and too large for tin(II)."}, "notes": ["The parameters are for atoms at rest. Velocities are for the γ ray of 23.87 keV. The splitting has the sign of eQVzz, for the excited level's tabulated quadrupole moment Q of −132 mb (Stone, IAEA, INDC(NDS)-0833, 2021).", "The isomer shift is against CaSnO₃ or SnO₂, from the density at the nucleus by a straight line that is fitted to the measured shifts of 27 sites. How well it ranks similar crystals hasn't been tested.", "Spin–orbit coupling is left out, which can move the gradients at and beside Sn. In our tests it moved some heavy elements' by next to nothing, and Bi's in Bi₂Se₃ by over half.", "The remaining notes are on the crystal's structure and ground state.", "The gap of a halide in r²SCAN is typically 25 to 35% too narrow, by our tests."], "structure": {"cell": {"a": 8.613, "b": 8.335, "c": 6.543, "beta": 127.16}, "sites": [["K", "2a", 0, 0, 0], ["K", "4b", -0.0008, 0.2644, 0.4373], ["Sn", "2a", 0.4576, 0, 0.8881], ["F", "2a", 0.1892, 0, 0.5147], ["F", "2a", 0.3042, 0, 0.0237], ["F", "2a", 0.623, 0, 0.7691], ["F", "4b", 0.147, 0.3503, 0.1877], ["F", "4b", 0.3884, 0.2312, 0.7496]], "relaxed_in": "r²SCAN", "starting_structure": "a calculated one from the Alexandria database"}, "values": {"sites": {"Sn": {"isomer_shift_mm_per_s": -0.32, "quadrupole_splitting_mm_per_s": -0.23, "Vzz_1e21_V_per_m2": 2.56, "asymmetry": 0.74, "Vzz_axis": "at 51° to its shortest bond (to F)"}}}, "ground_state": {"method": "r²SCAN", "program": "dft", "energy_above_hull_meV_per_atom": 33, "magnetic_order": "none"}, "notes_on_the_results": {"notes": ["By Löwdin's projections, Sn's valence shell holds 0.73 s and 1.26 p electrons, of which the p orbital along the axis of Vzz holds 0.41 electrons, and the two across it 0.42 each on average. These counts move charge from anions to cations, so they compare only between sites with like neighbours, and to about 0.03 electron. In our tests an imbalance of under 0.2 electron followed the gradient poorly. In a few test crystals an s electron was worth about +3.6 mm/s of shift, and a p electron −0.4."]}, "run_times": {"this_property": ["r²SCAN single point with electric field gradients (11 atoms, 245 k-points): 14 s on 4 vCPUs (AMD EPYC).", "r²SCAN single point (11 atoms, 245 k-points): 18 s on 4 vCPUs (AMD EPYC).", "Together these used 2.1 vCPU-minutes."]}}